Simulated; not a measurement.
{"formula": "BaMgO2", "space_group": "P3_121", "property": "electronic permittivity and Born charges", "method": {"name": "HSE06 perturbation theory, with the ions held, on the structure from r²SCAN", "program": "dft", "known_error": "In our tests of HSE06 on 19 crystals without moments, the electronic permittivity was typically 2% from the measured one, and at worst 35% too low."}, "notes": ["The indices and the reflectance, at normal incidence, hold well below the gap and above the vibrations, and the polarisability is by Clausius and Mossotti's relation. A single permittivity is a mean over directions, and the single index and the reflectance follow from the mean electronic permittivity. The principal indices are listed lowest first, and the birefringence is their spread.", "Tensors have x along a and y in the plane of a and b, and a Born tensor is that of the atom at its site's listed position, with a row for each direction of the field.", "The structure's stability wasn't tested in HSE06.", "The remaining notes are on the crystal's structure and ground state.", "The gap in r²SCAN is typically 20 to 30% too narrow, by our tests."], "values": {"electronic_permittivity": 3.25, "refractive_index": 1.8, "principal_refractive_indices": [1.796, 1.796, 1.813], "birefringence": 0.017, "reflectance_below_the_gap": 0.082, "electronic_polarisability_Å3_per_formula_unit": 6.94, "electronic_permittivity_tensor": [[3.23, 0, 0], [0, 3.23, 0], [0, 0, 3.29]], "born_charges_e": [{"site": "Ba", "mean": 2.57, "tensor": [[2.27, 0, 0], [0, 2.86, 0.08], [0, 0, 2.57]]}, {"site": "Mg", "mean": 1.76, "tensor": [[1.61, 0, 0], [0, 1.86, -0.17], [0, -0.07, 1.82]]}, {"site": "O", "mean": -2.16, "tensor": [[-2.25, -0.2, 0.08], [-0.19, -2.05, -0.14], [0.13, -0.19, -2.19]]}]}, "structure": {"cell": {"a": 5.901, "c": 6.753}, "sites": [["Ba", "3a", 0.3453, 0, "1/3"], ["Mg", "3b", 0.4248, 0, "5/6"], ["O", "6c", 0.1308, 0.702, 0.9599]], "relaxed_in": "r²SCAN", "starting_structure": "a calculated one from the Materials Project"}, "ground_state": {"method": "r²SCAN", "program": "dft", "energy_above_hull_meV_per_atom": 55, "magnetic_order": "none"}, "run_times": {"this_property": ["HSE06 single point (12 atoms, 18 k-points): 10 s on 16 vCPUs (AMD EPYC).", "HSE06 DFPT permittivity and Born charges with their ground state (12 atoms, 18 k-points, further k-points of its own for the field's response): 30 s on 16 vCPUs (AMD EPYC).", "Together these used 11 vCPU-minutes."]}}